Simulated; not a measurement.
{"formula": "Ta2Co2Rh", "space_group": "P4/mbm", "property": "magnetic ground state among collinear orders", "method": {"name": "r²SCAN", "program": "dft", "known_error": "On metals of V to Ni other than oxides and halides in our tests, it told rightly whether a magnet has a net moment or is an antiferromagnet in 82 of 96, made strong magnets' net moments 14% too large on average, and gave moments to 13 of 22 that have no magnetic order. Its competing phases and elements may have used any of our builds. Put on one zero, their energies agreed within 0.13 meV per atom in nine of ten, but about one magnetic run in fifty ended in another state."}, "notes": ["The moments are spins alone, and a site's is that within a sphere whose radius is about 0.4 of its atom's shortest bond.", "The values with spin–orbit coupling rest on a further run, with no atom moved and the spins started along c. All the others leave it out.", "r²SCAN puts the magnetic metals Cr, Fe and Co too low in energy beside many of their compounds, so one that has been made can seem unstable, most of all where that element is among its competing phases.", "Plain r²SCAN's moments in the antiferromagnetic metals that we tested were about right where the measured ones are large, but 1 to 2 μB too high where those are about 2 μB or less. Plain r²SCAN also gives moments, small or large, to many metals that have no magnetic order."], "caution": "Some of these results are doubtful; see the notes after them.", "values": {"magnetic_order": "antiferromagnetic", "kind_of_order_is_decided_in_this_method": true, "net_moment_μB_per_formula_unit": 0.0, "site_moments_μB": {"Co": [0.56, -0.56]}, "with_spin_orbit": {"sizes_of_spin_moments_μB": {"Co": 0.57}}, "without_it_on_the_same_k_points": {"sizes_of_spin_moments_μB": {"Co": 0.57}}, "list_of_orders": [{"order": "the ground state's order (spins opposed in none of the Co–Co pairs at 2.45 Å, all at 3.80 Å and none at 5.38 Å)", "energy_meV_per_magnetic_atom": -8.3}, {"order": "spins opposed in half of the Co–Co pairs at 2.45 Å, half at 3.80 Å and half at 5.38 Å", "energy_meV_per_magnetic_atom": -3.3}, {"order": "spins opposed in all of the Co–Co pairs at 2.45 Å, half at 3.80 Å and none at 5.38 Å", "energy_meV_per_magnetic_atom": -2.2}, {"order": "spins opposed in all of the Co–Co pairs at 2.45 Å, half at 3.80 Å and all at 5.38 Å (0.4 μB on Co)", "energy_meV_per_magnetic_atom": -1.6}, {"order": "parallel spins (0.3 μB on Co)", "energy_meV_per_magnetic_atom": 0}]}, "structure": {"cell": {"a": 6.826, "c": 2.979}, "sites": [["Ta", "4g", 0.1737, 0.6737, 0], ["Co", "4h", 0.373, 0.873, 0.5], ["Rh", "2b", 0, 0, 0.5]], "relaxed_in": "r²SCAN", "starting_structure": "a calculated one from the Alexandria database"}, "ground_state": {"method": "r²SCAN", "program": "dft", "energy_above_hull_meV_per_atom": 65}, "notes_on_the_results": {"notes": ["By their coarse meshes of k-points, the list's energies can be several meV off.", "Spins are parallel out to 2.98 Å, and opposed in all of the Co–Co pairs at 3.80 Å and in none at 3.86 Å. The spins form (100) layers 1.7 Å apart, two up and two down.", "This is the lowest state found from 12 collinear starts. The list's distances and energies, per Co, are from rougher runs with fewer k-points, on the structure relaxed from parallel spins. With the two compared states relaxed and with the full k-points, this state lies 9.3 meV per Co below parallel spins. The list leaves out further states, from −0.1 up."]}}